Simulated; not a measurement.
{"formula": "Ba2PdAu", "space_group": "P4/mmm", "property": "electric field gradients and quadrupole couplings", "method": {"name": "r²SCAN", "program": "our DFT code", "known_error": "These runs use's own PAW data, which differ from the ground state's."}, "notes": ["The gradients are for atoms at rest. Vzz is the tensor's principal value of largest size. A coupling is the size of eQVzz/h, for the isotope's tabulated quadrupole moment Q (Stone, IAEA, INDC(NDS)-0833, 2021).", "Spin–orbit coupling is left out, which can move the gradients at and beside Au. In our tests it moved some heavy elements' by next to nothing, and Bi's in Bi₂Se₃ by over half."], "caution": "Some of these results are doubtful; see the notes after them.", "structure": {"cell": {"a": 3.927, "c": 7.834}, "sites": [["Ba", "2g", 0, 0, 0.2409], ["Pd", "1c", 0.5, 0.5, 0], ["Au", "1d", 0.5, 0.5, 0.5]], "relaxed_in": "r²SCAN", "starting_structure": "a calculated one from the Alexandria database"}, "values": {"sites": {"Ba": {"Vzz_1e21_V_per_m2": -0.06, "asymmetry": 0.0, "isotope": "137Ba", "quadrupole_coupling_size_MHz": 0.341, "highest_NQR_line_MHz": 0.171}, "Pd": {"Vzz_1e21_V_per_m2": 0.4, "asymmetry": 0.0, "isotope": "105Pd", "quadrupole_coupling_size_MHz": 6.35, "highest_NQR_line_MHz": 1.91}, "Au": {"Vzz_1e21_V_per_m2": 4.06, "asymmetry": 0.0, "Vzz_axis": "along c", "isotope": "197Au", "quadrupole_coupling_size_MHz": 53.6, "highest_NQR_line_MHz": 26.8}}}, "ground_state": {"method": "r²SCAN", "program": "our DFT code", "energy_above_hull_meV_per_atom": 36, "magnetic_order": "none"}, "notes_on_the_results": {"notes": ["By Löwdin's projections in our DFT code, Au's d orbitals hold 9.72 electrons, and dxy + dx²−y² − (dxz + dyz)/2 − dz² is 0.00, with z along the axis of Vzz. These counts move charge from anions to cations, so they compare only between sites with like neighbours, and to about 0.03 electron. A positive imbalance makes Vzz more positive, but uneven p orbitals, which aren't counted, often outweigh it.", "The gradient at Pd is what is left of large parts that cancel. In our repeats of gradients over 0.3 × 10²¹ V/m² that passed our other checks, our DFT code's and VASP's sizes differed by over a quarter at 3 of 36 sites of Pd.", "The gradient at Au is less sure than the known error says. Those of linear gold(I) were 11 to 38% too small, and those of square-planar gold(III) up to 1.9 mm/s off, most of all where the measured one is near zero.", "At Ba and Pd, a coarser mesh of k-points may change the gradient by up to a quarter, or by 0.04 × 10²¹ V/m² where it is small.", "The remaining notes are on the crystal's structure and ground state.", "The crystal lies 36 meV per atom above another structure of this formula, one from OQMD in space group P2_1/m."]}, "run_times": {"this_property": ["Our DFT code, r²SCAN single point with electric field gradients (4 atoms, 8,000 k-points): 2.9 min on 4 vCPUs (Intel Xeon).", "Our DFT code, r²SCAN single point with electric field gradients on a coarser k-mesh as a check (4 atoms, 3,150 k-points): 2.0 min on 4 vCPUs (Intel Xeon).", "Our DFT code, r²SCAN single point (4 atoms, 1,728 k-points): 33 s on 4 vCPUs (Intel Xeon).", "Together these used 22 vCPU-minutes."]}}